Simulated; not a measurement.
{"what": "the Al 2p XPS line, atom by atom", "series": ["the Al 2p line in this stack, by the atom's bonds and depth, with typical atoms of the commonest and the most unlike bondings", "the core lines of amorphous Al₂O₃ between electrodes, by the electrode", "the Al 2p line of Al in each bonding at an interface, from that of the amorphous Al₂O₃ there, by the stack"], "stack": "amorphous Al₂O₃ between TaN(001) electrodes", "model": "The clean cell has 315 atoms and an area of 126 Å², with sides of 11.2 and 11.2 Å. It repeats the electrode and the oxide with no vacuum, so it's a shorted capacitor with two interfaces, whose outer planes of metal are 17.7 Å apart. The electrode is 5 atomic planes of stoichiometric rock-salt TaN(001). It has r²SCAN's lattice. The oxide has its exact formula, with no further oxygen for the electrode. So thin a glass lies partly in layers along the electrodes. The learned potential PET-MAD melted the oxide and cooled it over 19 ps to its bulk's density, with springs that kept the electrode whole and the layers from mixing. r²SCAN took one of 2 such stacks, in which less space charge was frozen than in the lowest, tried 14 local disturbances on it (none of the last round lowered it by over 0.06 eV), and relaxed its atoms and period. It is one model, and a real interface has many structures. A barrier comes from a straight line through the oxide's inner potentials, extended towards the metal, though in a glass they can bend. ", "method": "XPS binding energies by ΔSCF in VASP 6.6.1, with plane waves to 420 eV and PAW potentials, in the meta-GGA r²SCAN, the meta-GGA LAK and the GGA PBEsol, each self-consistent. A binding energy is the total energy with one core electron taken from one atom, less the ground state's, with the atoms held. The valence electrons relax about the hole. The hole is spherical and has no spin, and the other core electrons are frozen, so there are no multiplets, spin–orbit splittings, satellites or widths. The structures were relaxed beforehand in our DFT code's r²SCAN. The runs have the one k-point (¼, ¼, 0), 0.2 eV of Gaussian smearing and no spin. The electron goes to the Fermi level, so the cell stays neutral. The hole's periodic images are removed by this study's own model of a Gaussian charge between grounded plates, with the oxide's calculated optical permittivity. The metal's electrons screen the hole, partly on its own atom, whose gain is counted in the bands within about 1 eV of the Fermi level. Holes are made only in the metal and within about 5.5 Å of it, since in so small a cell a further one and its images can pull the oxide's conduction band down to the Fermi level. The PAW files are Al_GW, N, O and Ta_sv_GW. Where mixing didn't settle, a run went on by direct minimisation, and any error from FEXCP is that first try's.", "known_errors": "Against measurements, this study's HSE06 values (r²SCAN's at metals) were off on average by 0.32 eV (28.4%) in 55 shifts of atoms at interfaces or defects (with the right sign in 50 of the 51 of 0.3 eV or more), 0.33 eV (12.1%) in 16 shifts between layers (with the right sign in 16 of the 16 of 0.3 eV or more) and 0.42 eV (42% of a typical shift of 1 eV) in 38 lines counted from another element's or from a metal's Fermi level. Our marks are 25% with nine right signs in ten for each of the first two groups, and 0.5 eV for the third. By those, the first misses. Without GeO₂'s values, whose miss led us to change Ge's PAW file, the first group was 0.29 eV (26.6%) off, and the first misses. 49 more measured values have no calculated one. A measured peak's assignment to a bonding is itself often inferred, and some were measured on another shell, as Ga's and Ge's 3d. As a test of the frozen core, HSE06's shifts between gas molecules were set against all-electron ΔSCF in PySCF: Al 2p was, on average over 2 shifts, 0.15 eV (12%) off. The oxide's binding energies include this model's interface dipole, and are probably too high: against 18 measurements, such stacks' barriers for electrons in our DFT code's HSE06 were 0.8 eV off on average (25%) with oxidised interfaces and 1.3 eV (42%) with stoichiometric ones, mostly too low. In r²SCAN, in two stacks on Ru, a 4 × 4 mesh of k-points lowered the metal's line by 0.12 to 0.13 eV, which can be most of a metal atom's shift, and six of the oxide's by up to 0.06 eV (6% of a shift of 1 eV). In four stacks, twice the area moved eight of the oxide's lines by −0.07 to +0.12 eV. It raised most those whose hole draws part of an electron into the oxide, as happens where the barrier is low. ", "notes": ["A hole within 3.5 Å of the metal can take much of an electron from it. Its value is then that of this well-screened state, which lies up to about 1 eV under the poorly screened one, may hold only part of the line's intensity, and doesn't count in a mean line. That is so in PBEsol for Al288."], "conventions": "A shift is positive where the binding energy is higher, and counts from a layer's mean line in the clean stack: Al 2p from that of the amorphous Al₂O₃. A mean line is that of the layer's regular inner atoms, with their mean initial state and the mean screening of up to three of them. In the oxide they are those 3 to 5.5 Å from the metal, which screens them more than it would a thick film, and so unevenly that this zero is uncertain by a few tenths of an eV. A shift's initial-state part is that of the core's Kohn–Sham level in the ground state, and its final-state part is the rest, which comes from how the hole is screened. Each binding energy is calculated as a difference from the same line in a gas, and put on an absolute scale by the measured Al 2p at 79.33 eV in Al(C₅H₇O₂)₃ (as given in Schaaf, Lawrence Berkeley Laboratory preprint LBL-4176, 1975, on an old scale that is probably about 0.2 eV low). A shift uses no measured value. Bader charges are our DFT code's, in r²SCAN, without the hole. Atoms keep their numbers in the clean stack. A depth counts from the plane that divides two layers, which an interface's own atoms can lie on either side of.", "mean_lines": [{"line": "Al 2p", "layer": "amorphous Al₂O₃", "inner_atoms": 29, "of_which_a_hole_counts_in_the_mean": 3, "shift_eV": "the zero", "part of the line that is screening by the other layers, in the continuum model, eV": -0.6}], "atoms_with_a_hole": [{"atom": "Al249", "place": "1.9 Å into the amorphous Al₂O₃ from the electrode's outer plane at interface 1", "bonds_angstrom": {"O144": 1.836, "O228": 1.86, "O265": 1.906, "O191": 1.947, "N112": 2.003, "O310": 2.155}, "bader_charge": 2.58, "Al 2p shift, eV": {"PBEsol": -0.8}, "parts_of_PBEsol's_shift_eV": {"initial_state": -0.5, "final_state": -0.3}, "Al 2p binding energy from the Fermi level, eV": {"r²SCAN": 75.26, "LAK": 75.41, "PBEsol": 75.16}, "its_gain_of_electrons_with_the_hole_in_r²SCAN": 0.02}, {"atom": "Al216", "place": "2.4 Å into the amorphous Al₂O₃ from the electrode's outer plane at interface 1", "bonds_angstrom": {"O241": 1.753, "N107": 1.757, "O139": 1.771, "O160": 1.792}, "bader_charge": 2.54, "Al 2p shift, eV": {"r²SCAN": -1.2, "LAK": -1.25, "PBEsol": -1.04}, "parts_of_PBEsol's_shift_eV": {"initial_state": -0.63}, "Al 2p binding energy from the Fermi level, eV": {"r²SCAN": 74.95, "LAK": 75.05, "PBEsol": 74.92}, "its_gain_of_electrons_with_the_hole_in_r²SCAN": 0.03}, {"atom": "Al285", "place": "3.4 Å into the amorphous Al₂O₃ from the electrode's outer plane at interface 1", "bonds_angstrom": {"O139": 1.732, "O214": 1.763, "O131": 1.778, "O304": 1.815}, "bader_charge": 2.58, "Al 2p shift, eV": {"r²SCAN": -0.04, "LAK": -0.07, "PBEsol": -0.02}, "parts_of_PBEsol's_shift_eV": {"initial_state": -0.03, "final_state": 0.01}, "Al 2p binding energy from the Fermi level, eV": {"r²SCAN": 76.11, "LAK": 76.22, "PBEsol": 75.95}, "its_gain_of_electrons_with_the_hole_in_r²SCAN": 0.08}, {"atom": "Al169", "place": "3.4 Å into the amorphous Al₂O₃ from the electrode's outer plane at interface 1", "bonds_angstrom": {"O163": 1.747, "O190": 1.823, "O262": 1.829, "O212": 1.848}, "bader_charge": 2.58, "Al 2p shift, eV": {"LAK": 0.2}, "parts_of_PBEsol's_shift_eV": {"final_state": -0.07}, "Al 2p binding energy from the Fermi level, eV": {"r²SCAN": 76.36, "LAK": 76.49}, "its_gain_of_electrons_with_the_hole_in_r²SCAN": 0.12}, {"atom": "Al226", "place": "5.0 Å into the amorphous Al₂O₃ from the electrode's outer plane at interface 1", "bonds_angstrom": {"O135": 1.756, "O266": 1.779, "O131": 1.788, "O214": 1.942, "O282": 2.12}, "bader_charge": 2.59, "Al 2p shift, eV": {"LAK": 0.3, "PBEsol": 0.3}, "parts_of_PBEsol's_shift_eV": {"final_state": 0.14}, "Al 2p binding energy from the Fermi level, eV": {"r²SCAN": 76.47, "LAK": 76.59, "PBEsol": 76.26}, "its_gain_of_electrons_with_the_hole_in_r²SCAN": 0.04}, {"atom": "Al307", "place": "5.4 Å into the amorphous Al₂O₃ from the electrode's outer plane at interface 2", "bonds_angstrom": {"O274": 1.829, "O281": 1.897, "O199": 1.938, "O157": 1.964, "O200": 1.972, "O213": 2.055}, "bader_charge": 2.6, "parts_of_PBEsol's_shift_eV": {"final_state": 0.13}, "Al 2p binding energy from the Fermi level, eV": {"r²SCAN": 76.68, "LAK": 76.84, "PBEsol": 76.41}, "its_gain_of_electrons_with_the_hole_in_r²SCAN": 0.06}, {"atom": "Al231", "place": "3.8 Å into the amorphous Al₂O₃ from the electrode's outer plane at interface 2", "bonds_angstrom": {"O299": 1.848, "O236": 1.895, "O178": 1.901, "O166": 1.903, "O145": 1.937, "O180": 2.178}, "bader_charge": 2.6, "parts_of_PBEsol's_shift_eV": {"initial_state": -0.22, "final_state": 0.06}, "Al 2p binding energy from the Fermi level, eV": {"r²SCAN": 75.94, "LAK": 76.08, "PBEsol": 75.8}, "its_gain_of_electrons_with_the_hole_in_r²SCAN": 0.0}, {"atom": "Al288", "place": "3.1 Å into the amorphous Al₂O₃ from the electrode's outer plane at interface 2", "bonds_angstrom": {"O198": 1.818, "O220": 1.831, "O311": 1.89, "O289": 2.015, "O176": 2.049}, "bader_charge": 2.58, "parts_of_PBEsol's_shift_eV": {"initial_state": 0.62}, "Al 2p binding energy from the Fermi level, eV": {"r²SCAN": 76.55, "LAK": 76.68, "PBEsol": 76.32}, "its_gain_of_electrons_with_the_hole_in_r²SCAN": 0.15}, {"atom": "Al133", "place": "2.4 Å into the amorphous Al₂O₃ from the electrode's outer plane at interface 2", "bonds_angstrom": {"O278": 1.781, "O195": 1.884, "O251": 1.887, "O199": 1.899, "N7": 1.949}, "bader_charge": 2.57, "parts_of_PBEsol's_shift_eV": {"initial_state": 0.11, "final_state": -0.28}, "Al 2p binding energy from the Fermi level, eV": {"r²SCAN": 75.92, "LAK": 76.03, "PBEsol": 75.79}, "its_gain_of_electrons_with_the_hole_in_r²SCAN": 0.04}, {"atom": "Al315", "place": "2.4 Å into the amorphous Al₂O₃ from the electrode's outer plane at interface 2", "bonds_angstrom": {"O166": 1.849, "O311": 1.887, "O220": 1.899, "Ta21": 2.707}, "bader_charge": 1.52, "Al 2p shift, eV": {"r²SCAN": -1.43, "LAK": -1.48, "PBEsol": -1.18}, "parts_of_PBEsol's_shift_eV": {"initial_state": -0.49, "final_state": -0.69}, "Al 2p binding energy from the Fermi level, eV": {"r²SCAN": 74.72, "LAK": 74.82, "PBEsol": 74.78}, "its_gain_of_electrons_with_the_hole_in_r²SCAN": 0.03}, {"atom": "Al158", "place": "2.0 Å into the amorphous Al₂O₃ from the electrode's outer plane at interface 2", "bonds_angstrom": {"O236": 1.737, "O296": 1.776, "N17": 1.888, "O258": 2.045}, "bader_charge": 2.49, "parts_of_PBEsol's_shift_eV": {"initial_state": -0.13, "final_state": -0.58}, "Al 2p binding energy from the Fermi level, eV": {"r²SCAN": 75.28, "LAK": 75.37, "PBEsol": 75.25}, "its_gain_of_electrons_with_the_hole_in_r²SCAN": 0.04}], "agreement_of_the_functionals_on_those_shifts": {"margin": 0.1, "all methods": {"on_each_atom's_sign": {"agree": 10, "disagree": 0, "too_close_to_tell": 1}, "on_each_pair's_order": {"agree": 50, "disagree": 0, "too_close_to_tell": 5}}, "LAK against r²SCAN": {"on_each_atom's_sign": {"agree": 10, "disagree": 0, "too_close_to_tell": 1}, "on_each_pair's_order": {"agree": 51, "disagree": 0, "too_close_to_tell": 4}, "mean_difference": -0.0227, "mean_absolute_difference_as_percent_of_the_mean_size": 4.6, "mean_absolute_difference_in_changes_between_atoms_as_percent_of_their_mean_size": 3.6}, "PBEsol against r²SCAN": {"on_each_atom's_sign": {"agree": 10, "disagree": 0, "too_close_to_tell": 1}, "on_each_pair's_order": {"agree": 51, "disagree": 0, "too_close_to_tell": 4}, "mean_difference": 0.0564, "mean_absolute_difference_as_percent_of_the_mean_size": 15.1, "mean_absolute_difference_in_changes_between_atoms_as_percent_of_their_mean_size": 14.8}}, "PBEsol's initial-state shifts of all the Al atoms, with no hole": [{"layer": "amorphous Al₂O₃", "bonded_to": "three O and one N", "atoms": 2, "mean_eV": -0.38, "range_eV": [-0.63, -0.13]}, {"layer": "amorphous Al₂O₃", "bonded_to": "four O and one N", "atoms": 5, "mean_eV": 0.05, "range_eV": [-0.28, 0.42]}, {"layer": "amorphous Al₂O₃", "bonded_to": "five O and one N", "atoms": 5, "mean_eV": 0.08, "range_eV": [-0.5, 0.46]}, {"layer": "amorphous Al₂O₃", "bonded_to": "four O", "atoms": 31, "mean_eV": -0.04, "range_eV": [-0.75, 0.54]}, {"layer": "amorphous Al₂O₃", "bonded_to": "five O", "atoms": 22, "mean_eV": 0.06, "range_eV": [-0.84, 0.62]}, {"layer": "amorphous Al₂O₃", "bonded_to": "six O", "atoms": 8, "mean_eV": 0.01, "range_eV": [-0.31, 0.37]}, {"layer": "amorphous Al₂O₃", "bonded_to": "three O and one Ta", "atoms": 1, "mean_eV": -0.49}], "median minutes for one hole on 32 CPUs, with each functional starting from the last one's orbitals": {"PBEsol": 12.7, "r²SCAN": 5.7, "LAK": 8.0}, "run_times": ["single points of the ground state in VASP, in PBEsol, then r²SCAN, then LAK (315 atoms): 4,841 s on 32 vCPUs (AMD EPYC).", "single points with a core hole in VASP, in PBEsol, then r²SCAN, then LAK, 11 runs (315 atoms): 875 to 2,368 s each on 32 vCPUs (AMD EPYC, Intel Xeon)."]}